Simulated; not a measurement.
{"property": "adsorption energy beyond DFT", "adsorbate": "EtSH", "adsorbate_name": "ethanethiol", "adsorbate_formula": "C2H6S", "surface": "bare α-Al₂O₃(0001)", "series": ["Adsorption of H2S and the thiols, RSH, on bare α-Al₂O₃(0001), changing the group R", "Adsorption of ethyl compounds, EtX, on bare α-Al₂O₃(0001), changing the head group X", "Adsorption of EtSH on bare oxides, changing the oxide", "Adsorption of EtSH on bare Al₂O₃, changing its form and face", "Adsorption of EtSH on α-Al₂O₃(0001), changing how the surface is ended"], "definition": "The energy of the slab with one adsorbate, less those of the relaxed clean slab and the free adsorbate, so that a negative one means binding. It has no zero-point, thermal or spin–orbit term.", "slab": "The slab was cut from the bulk crystal, with 4 Al–O₃–Al layers, of which the lowest is held. Its back is bare and relaxed. Its cell has 56 Al and 84 O, and one adsorbate on one side, which is 0.73 per nm².", "structures": "A value beyond DFT is from single points in our DFT code on r²SCAN+rVV10's lattice and structures, and not at its own minimum. The structure with the adsorbate is the lowest found in which it stays whole, from poses that learned potentials proposed. Its S is bonded to 1 Al of the surface.", "methods": {"RPA": "Exact exchange and the RPA's correlation on PBEsol's orbitals, with PAW, cutoffs of 570 eV for the orbitals and 200 eV for the response, and our DFT code's own corrections for that cutoff and for the mesh. It takes the whole slab, without spin, in a cell 22 Å high, with the Γ point, and the free adsorbate in a box. rSE adds renormalised single excitations.", "the functionals": "Plane-wave PAW DFT in our DFT code, with a dipole correction and Gaussian smearing of 0.01 eV, extrapolated to none. r²SCAN+rVV10 relaxed the slabs at a cutoff of 570 eV with the Γ point. rev-vdW-DF2, RPBE-D3, HSE06-D3 and ωB97M-V are self-consistent single points on those structures, at 510 eV (570 for ωB97M-V). D3 is the dftd3 library's, with zero damping for RPBE and Becke–Johnson damping for HSE06. VASP 6.6.1 repeated the main single points at 600 eV, from two starts of the spins and with a free moment. The free adsorbate is in a box, at Γ, relaxed from a conformer that the learned potential OrbMol chose. Our DFT code's cutoffs are the middle of a smooth edge, and its single points have its search for lower electronic states. The slab's runs have no spin, and that with the adsorbate was tested for a magnetic state."}, "known_errors": {"beyond DFT": "Against 25 measured energies of small molecules on bare MgO, TiO₂ and ZnO, RPA+rSE erred by 0.15 eV (24%) on average, nearly all by binding too strongly, which met our marks; RPA erred by 0.09 eV (15%) on average, which met our marks; r²SCAN+rVV10 erred by 0.12 eV (20%) in the same cases. In 76 adsorptions on covalent faces, mostly weak ones (with a median of 0.4 eV), correcting a cluster to CCSD(T) moved RPA+rSE by 0.03 eV (6%) on average, and the RPA alone lay 0.09 eV (17%) from the result. In tests of convergence alone, a finer mesh or a higher response cutoff moved the RPA by 0.01 eV (1%) on average.", "the functionals": "Against 25 measured energies of small molecules on bare MgO, TiO₂ and ZnO, r²SCAN+rVV10 passed our check. It missed them by 0.12 eV on average (20% of their mean), always binding too strongly, and changes between like cases by 0.08 eV (23%). The other methods' errors in the energies were 9% in rev-vdW-DF2, 17% in RPBE-D3, 24% in HSE06-D3 and 19% in ωB97M-V. None of those adsorbates had S, so this case counts as unchecked. In 76 adsorptions of molecules on silicon and, less often, its oxide and nitride, mostly weak ones, the mean differences from our values corrected to CCSD(T) were 8% (0.05 eV) for r²SCAN+rVV10, 10% for rev-vdW-DF2, 12% for ωB97M-V, 15% for RPBE-D3 and 17% for HSE06-D3. In 70 random cases, two searches that were at least as thorough as this one differed by over 0.05 eV in five (by up to 1.2 eV, or about 50%), and in a sixth only one of them found a minimum with the molecule whole. So a lower structure is missed in a few per cent or more. In 25 cases, 1.3 to 2 times the area moved the energy by 0.02 eV on average (1%), and 0.19 at most. In 27 cases on nine crystalline faces, a slab half as thick again moved it by 0.01 eV on average (1%) and 0.08 at most, but on rutile TiO₂(110) the thickness moved it by up to 0.3 eV (12%)."}, "adsorption_energy_eV": {"RPA+rSE": -1.36, "RPA": -1.19, "r²SCAN+rVV10": -1.42, "rev-vdW-DF2": -1.29, "RPBE-D3": -1.34, "HSE06-D3": -1.54, "ωB97M-V": -1.39}, "agreement": "All the methods agree on the sign.", "parts_of_RPA+rSE_eV": {"without_correlation": -0.36, "RPA_correlation": -0.83, "single_excitations": -0.17}, "structure": {"about": "In Å, from the slab's nearest atom, with z along the outward normal.", "cell_ang": [[12.576, 0.0, 0.0], [-6.288, 10.891, 0.0], [0.0, 0.0, 28.0]], "adsorbate": ["C -3.12 0.66 3.08", "C -1.78 -0.02 2.93", "S -2.05 -1.84 2.82", "H -2.96 1.74 3.16", "H -3.76 0.47 2.21", "H -3.65 0.34 3.98", "H -1.27 0.29 2.02", "H -1.14 0.13 3.81", "H -0.76 -2.22 2.71"], "nearest_atoms_of_the_slab": ["O 0.00 0.00 0.00", "Al -2.29 -2.04 0.42", "O -2.56 -0.41 -0.05", "O -4.48 1.55 -0.02", "O -1.61 2.03 -0.01", "O -0.75 -2.62 -0.04", "O -5.20 -1.07 0.00", "Al -3.19 2.63 0.04", "Al -4.07 0.02 -0.89", "Al -1.40 0.53 -1.17", "Al 1.31 1.07 0.03", "O -3.57 -3.09 -0.03", "Al 0.38 -1.53 -0.88", "Al -6.78 -0.49 0.09", "O 1.91 -1.93 -0.02"]}, "run_times": ["the RPA on PBEsol's orbitals, in our DFT code, 2 runs (140 to 149 atoms): 64 to 66 s each on one H200.", "the RPA on PBEsol's orbitals, for the free adsorbate, in our DFT code (9 atoms): 20 s on one H200."]}